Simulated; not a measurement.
{"title": "Dissociative adsorption, on bare monoclinic ZrO₂(-111): H₂ dissociates at a bond to H", "sort": "dissociative adsorption", "process": "Steps of this sort occur in chemical vapour and atomic layer deposition. These molecules and this surface are one of many combinations that were calculated for comparison, and need not be a working process.", "equation": "H₂ → H* + H*", "notation": "A star marks what is bound to the surface.", "surface": "bare monoclinic ZrO₂(-111)", "molecules": ["H₂, hydrogen"], "series": [{"series": "on several surfaces: H₂ dissociates at a bond to H", "what_changes": "the surface", "here": "bare monoclinic ZrO₂(-111)"}, {"series": "on bare monoclinic ZrO₂(-111): HY dissociates at a bond to H", "what_changes": "the molecule HY", "here": "H₂"}], "method": {"slab": "The slab was cut from the bulk crystal, with 3 trilayers, of which the lowest is held. Its back is bare and relaxed. The cell has r²SCAN+rVV10's own lattice constants. For this record DFT relaxed all but the 36 held atoms of the slab's 108 (Zr₃₆O₇₂), in a periodic cell of 11.97 by 12.18 Å at 114° (1.33 nm²) that is 22.5 Å high. Any DFT that went into making the slab beforehand, as for its lattice constants, was done in our DFT code, another plane-wave PAW code.", "dft": "Plane-wave PAW DFT in VASP 6.6.1, with a cutoff of 500 eV, the Γ point alone, Gaussian smearing of 0.01 eV and a dipole correction. Each gas is one molecule in a box, at the same cutoff. The PAW datasets are VASP's H_GW, O_GW_new and Zr_sv_GW, whose projectors are applied in real space on slabs. Structures were converged on r²SCAN+rVV10's own forces, to 0.03 eV/Å unless a doubt says otherwise, by our optimiser, in which a learned potential only chooses the next point. Each energy is then a single point from a fresh start, with its total moment held at a whole number. Where a closed shell on a slab had orbitals that polarise easily, or a narrow gap, a start with opposed moments was tried too, and a triplet if that won, if the gap was narrow or, in r²SCAN+rVV10, if one atom had filled and empty levels close together. A molecule with a small gap was tried at other total moments. Other methods began from r²SCAN+rVV10's moments, and on a slab kept an open shell's total. The lowest state is given, and that search can miss a lower one. The values in HSE06-D3(BJ), rev-vdW-DF2 and RPBE are such single points on r²SCAN+rVV10's structures, and not those methods' own minima or saddles. RPBE has no dispersion term, so can put a state that dispersion binds, as it does a large adsorbed molecule, far too high. Short launches in RPBE start each run, seed its spins, and print the charges of r²SCAN+rVV10's orbitals, which they then hold still. Their energies and forces, of which VASP can warn, aren't used.", "search": "Paths were searched with the potential PET-MAD (PET-MAD-S 1.6, learned from r²SCAN without spin), with D3(BJ) added. From 8 choices of reacting atoms it relaxed 194 poses with the bonds half made, tried to climb from 10 of them to saddles, and drove the bonds from 20 other starts, and found 21 paths, repeats included. The choices were of these sorts: with the molecule's H brought to an O atom bonded to two Zr, and its H to a Zr atom bonded to six O, across the bond between those; with the molecule's H brought to an O atom bonded to two Zr, and its H to a Zr atom bonded to six O; with the molecule's H brought to an O atom bonded to three Zr, and its H to a Zr atom bonded to six O, across the bond between those; with the molecule's H brought to an O atom bonded to three Zr, and its H to a Zr atom bonded to six O; with the molecule's H brought to an O atom bonded to four Zr, and its H to a Zr atom bonded to six O; with the molecule's H brought to an O atom bonded to four Zr, and its H to a Zr atom bonded to six O, across the bond between those. A second learned potential made 131 further searches for saddles and relaxed 200 poses of the adsorbed gas. 4 of the lowest paths were then tried in DFT. The record gives one that runs downhill from the gas if there is one, and otherwise the lowest, preferring those without side reactions. Each saddle has a negative curvature in DFT, and was followed down on both sides. A lower path, or another reaction altogether, may exist. Any barrier between the gas and the path's start wasn't searched for in DFT.", "zero_point_terms": "They are harmonic, from the vibrations of 12 atoms at and around the reacting bonds, with all the others held. Each is for r²SCAN+rVV10's own states, and needn't suit a method whose value is between others. DFT's are from central differences of 0.03 Å, which soften the turning of an X–H, so that a free H₂'s or HF's reads up to about 200i cm⁻¹. "}, "known_errors": ["This sort of step missed our check against measurements. Against 2 measured activation energies of water's and methanol's sticking on Si(001), with zero-point terms added, r²SCAN+rVV10 was off by 0.45 eV on average (123% of their mean size), and too low in each. On the same structures the error was 0.27 eV (74%) in HSE06-D3(BJ), 0.33 eV (92%) in rev-vdW-DF2, 0.15 eV (40%) in RPBE. An apparent activation energy of sticking is only a rough measure of the saddle's energy from the gas. No precursor was checked. These checks, and any counts of repeated searches, are from calculations in our DFT code, another code. On our DFT code's structures for 81 cases, VASP's barriers and energies differed from that code's by a mean 0.016 eV in r²SCAN+rVV10 (1.4% of their mean size), by 0.009 eV or less in HSE06-D3(BJ) and RPBE (under 1%), and by 0.031 eV in rev-vdW-DF2 (3%). In the 38 quickest of 64 cases that were repeated whole, r²SCAN+rVV10's values differed by a median 0.013 eV (1%). But three of those searches ended with another path or site, and had values up to fourfold, or 1.5 eV, apart.", "In 97 random steps of this kind, searched with one potential, a second search with twice the tries found a path more than 0.1 eV lower, or one with no barrier, in 16, where barriers averaged 0.9 eV. Three slower ones hadn't ended, and neither search can find a mechanism that wasn't among its routes.", "In our DFT code, a finer k-mesh moved barriers and reaction energies by under 0.01 eV on average (under 1%), and by 0.17 eV at most.", "Energies are electronic ones, extrapolated to no smearing, with no zero-point, thermal or entropy terms and no spin–orbit coupling. They hold for this slab and coverage, and the slab's size wasn't varied for this case."], "reacting_bonds": {"site_and_mechanism": "with the molecule's H brought to an O atom bonded to two Zr, and its H to a Zr atom bonded to six O", "bonds_to_form": ["H110–O107", "H109–Zr93"], "bonds_to_break": ["H110–H109"]}, "outcome": "One saddle was found on the path.", "values": [{"quantity": "barrier", "definition": "The energy of the saddle less that of the path's start.", "eV": {"r²SCAN+rVV10": 0.74, "HSE06-D3(BJ)": 0.76, "rev-vdW-DF2": 0.76, "RPBE": 0.94}, "agreement": "The slab's 3 methods with dispersion span 0.02 eV, or 3% of r²SCAN+rVV10's value.", "zero_point_term_to_add_eV": {"r²SCAN+rVV10": -0.01}}, {"quantity": "saddle's energy from the gas", "definition": "The energy of the saddle less that of the reactants apart. It's negative where the saddle lies below the gas's level.", "eV": {"r²SCAN+rVV10": 0.55, "HSE06-D3(BJ)": 0.56, "rev-vdW-DF2": 0.6, "RPBE": 0.97}, "agreement": "The slab's 3 methods with dispersion agree on the sign, and span 0.05 eV, or 9% of r²SCAN+rVV10's value. RPBE, without dispersion, has the same sign as r²SCAN+rVV10.", "zero_point_term_to_add_eV": {"r²SCAN+rVV10": 0.09}}, {"quantity": "reverse barrier", "definition": "The energy of the saddle less that of the path's end.", "eV": {"r²SCAN+rVV10": 0.24, "HSE06-D3(BJ)": 0.35, "rev-vdW-DF2": 0.17, "RPBE": 0.3}, "agreement": "The slab's 3 methods with dispersion span 0.18 eV, or 75% of r²SCAN+rVV10's value.", "zero_point_term_to_add_eV": {"r²SCAN+rVV10": -0.09}}, {"quantity": "largest rise", "definition": "Each method's own largest rise from one state to a later one, between the reactants and the products, among the states that it calculated. In r²SCAN+rVV10 it's from the path's start to the saddle.", "eV": {"r²SCAN+rVV10": 0.74, "HSE06-D3(BJ)": 0.76, "rev-vdW-DF2": 0.76, "RPBE": 0.97}, "agreement": "The slab's 3 methods with dispersion span 0.02 eV, or 3% of r²SCAN+rVV10's value.", "zero_point_term_to_add_eV": {"r²SCAN+rVV10": -0.01}}, {"quantity": "adsorption energy", "definition": "The energy of the path's start less that of the reactants apart. It's negative where the gas binds, before it reacts. Only places near the reacting sites were searched.", "eV": {"r²SCAN+rVV10": -0.19, "HSE06-D3(BJ)": -0.2, "rev-vdW-DF2": -0.15, "RPBE": 0.03}, "agreement": "The slab's 3 methods with dispersion agree on the sign, and span 0.05 eV, or 26% of r²SCAN+rVV10's value.", "zero_point_term_to_add_eV": {"r²SCAN+rVV10": 0.1}}, {"quantity": "reaction energy", "definition": "The energy of the path's end less that of the reactants apart. It's negative where the step releases energy. The product is the minimum in which this path ends, and may not be the lowest.", "eV": {"r²SCAN+rVV10": 0.31, "HSE06-D3(BJ)": 0.21, "rev-vdW-DF2": 0.43, "RPBE": 0.67}, "agreement": "The slab's 3 methods with dispersion agree on the sign, and span 0.22 eV, or 71% of r²SCAN+rVV10's value. RPBE, without dispersion, has the same sign as r²SCAN+rVV10.", "zero_point_term_to_add_eV": {"r²SCAN+rVV10": 0.18}}, {"quantity": "reaction energy to the lowest product found", "definition": "The same equation's energy, to the lowest product of a separate search over sites and conformers, which a learned potential proposed and DFT relaxed. No path to that product was calculated. This case's series take this value. Its route or site, before it relaxed: with the molecule's H brought to an O atom bonded to two Zr, and its H to a Zr atom bonded to six O, across the bond between those. In it Zr97 is bonded to H109, O94, O103, O73, O76, O107 and O100; O107 is bonded to H110, Zr83 and Zr97; H109 is bonded to Zr97; H110 is bonded to O107.", "eV": {"r²SCAN+rVV10": 0.24, "HSE06-D3(BJ)": 0.09, "rev-vdW-DF2": 0.39, "RPBE": 0.65}, "agreement": "The slab's 3 methods with dispersion agree on the sign, and span 0.30 eV, or 125% of r²SCAN+rVV10's value. RPBE, without dispersion, has the same sign as r²SCAN+rVV10."}], "rate_constants": {"about": "log₁₀ of rates in s⁻¹ over one saddle at one site, by harmonic transition-state theory. Each takes its method's energies, and r²SCAN+rVV10's quantum vibrations of the atoms that the zero-point terms cover, with those under 50 cm⁻¹ raised to that. The spread is that of the methods with dispersion. It isn't the whole error, since tunnelling, other paths, anharmonic motion and the other atoms' entropy are left out. None is given where a barrier is too low for the theory, or from a molecule that the method binds by under 3kT. They haven't been checked against measurements, and aren't rates of growth or etching.", "tables": [{"of": "From the gas over the saddle. It's for a free site and an ideal gas at 1 Torr, and holds while adsorbed molecules mostly desorb again. None is given where they would mostly fill the site.", "rates": [{"celsius": 100, "log10_per_second": {"r²SCAN+rVV10": -4.4, "HSE06-D3(BJ)": -4.5, "rev-vdW-DF2": -5.1, "RPBE": -10.0}, "spread_in_decades": 0.7}, {"celsius": 200, "log10_per_second": {"r²SCAN+rVV10": -2.7, "HSE06-D3(BJ)": -2.9, "rev-vdW-DF2": -3.3, "RPBE": -7.2}, "spread_in_decades": 0.6}, {"celsius": 300, "log10_per_second": {"r²SCAN+rVV10": -1.7, "HSE06-D3(BJ)": -1.8, "rev-vdW-DF2": -2.2, "RPBE": -5.4}, "spread_in_decades": 0.5}, {"celsius": 400, "log10_per_second": {"r²SCAN+rVV10": -1.0, "HSE06-D3(BJ)": -1.0, "rev-vdW-DF2": -1.4, "RPBE": -4.1}, "spread_in_decades": 0.4}]}, {"of": "From the path's start over the saddle. The molecule can desorb instead, so this doesn't rank gases by how readily they react.", "rates": [{"celsius": 100, "log10_per_second": {"r²SCAN+rVV10": null, "HSE06-D3(BJ)": 1.6, "rev-vdW-DF2": null, "RPBE": null}}]}, {"of": "Backwards from the path's end over the saddle.", "rates": [{"celsius": 100, "log10_per_second": {"r²SCAN+rVV10": 10.4, "HSE06-D3(BJ)": 8.9, "rev-vdW-DF2": 11.4, "RPBE": 9.6}, "spread_in_decades": 2.5}, {"celsius": 200, "log10_per_second": {"r²SCAN+rVV10": 10.8, "HSE06-D3(BJ)": 9.6, "rev-vdW-DF2": 11.6, "RPBE": 10.2}, "spread_in_decades": 2.0}, {"celsius": 300, "log10_per_second": {"r²SCAN+rVV10": 11.1, "HSE06-D3(BJ)": 10.1, "rev-vdW-DF2": 11.7, "RPBE": 10.5}, "spread_in_decades": 1.6}, {"celsius": 400, "log10_per_second": {"r²SCAN+rVV10": 11.3, "HSE06-D3(BJ)": 10.4, "rev-vdW-DF2": 11.8, "RPBE": 10.8}, "spread_in_decades": 1.4}]}]}, "notes": ["HSE06-D3(BJ)'s exact exchange is on VASP's coarser grid (PRECFOCK = Fast). "], "states": {"about": "All of these are r²SCAN+rVV10's, unless a key names another method. An atom's number is its place in the cell, and a bonded neighbour is any atom within about 1.3 times the sum of the covalent radii, which at a saddle can be a mere contact. Energies count from the surface before the step, with any arriving gas far away. An imaginary wavenumber is from DFT's curvature along a direction that the optimiser's model gave, so its size is roughly a lower limit. Stiff vibrations are the harmonic ones above 1300 cm⁻¹, of the atoms around the reacting bonds alone. A slab's gap and edges are those of the whole thin slab at its k-points, surface states and underside included, so they aren't the material's own. Where a molecule has no bound empty level, its LUMO is a state of its box. The dipole is the whole cell's, and is positive where its positive end is on top. Bader's charges are from VASP's smooth valence density, in basins that critic2 found, and in tests lay up to 0.23 e from those of our DFT code (about 6% of Si's, and 10% of H's). ", "in_order": [{"state": "the surface before the step", "is": "a minimum", "bonded_neighbours_Å": {"Zr93": "O72 2.02, O105 2.08, O86 2.11, O96 2.17, O81 2.24, O100 2.24", "O107": "Zr97 1.98, Zr83 1.98"}, "bader_charges_e": {"Zr93": 2.65, "O107": -1.21}, "gap_eV": {"r²SCAN+rVV10": 4.16, "HSE06-D3(BJ)": 5.25}, "band_edges_from_the_vacuum_eV": {"r²SCAN+rVV10": {"highest_filled": -6.88, "lowest_empty": -2.72}, "HSE06-D3(BJ)": {"highest_filled": -7.57, "lowest_empty": -2.32}}, "dipole_e_Å": 0.0}, {"state": "the arriving gas", "is": "a molecule of H₂", "lengths_Å": {"H110–H109": 0.74}, "stiff_vibrations_per_cm": [4388], "bonded_neighbours_Å": {"H109": "H110 0.74", "H110": "H109 0.74"}, "bader_charges_e": {"H109": 0.0, "H110": 0.0}, "homo_lumo_gap_eV": {"r²SCAN+rVV10": 10.86, "HSE06-D3(BJ)": 11.46}}, {"state": "the path's start", "is": "a minimum", "energy_eV": -0.19, "lengths_Å": {"H110–O107": 3.21, "H109–Zr93": 2.54, "H110–H109": 0.75}, "stiff_vibrations_per_cm": [4242], "bonded_neighbours_Å": {"Zr93": "O72 2.03, O105 2.09, O86 2.11, O96 2.17, O81 2.24, O100 2.26", "O107": "Zr97 1.98, Zr83 1.98", "H109": "H110 0.75", "H110": "H109 0.75"}, "bader_charges_e": {"Zr93": 2.64, "O107": -1.21, "H109": -0.02, "H110": 0.03, "sum over the atoms from the gas": 0.01}, "gap_eV": {"r²SCAN+rVV10": 4.16, "HSE06-D3(BJ)": 5.25}, "dipole_e_Å": 0.07}, {"state": "the saddle", "is": "a saddle", "energy_eV": 0.55, "lengths_Å": {"H110–O107": 1.23, "H109–Zr93": 2.11, "H110–H109": 1.04}, "angles_deg": {"H109–H110–O107": 175, "H110–H109–Zr93": 108}, "imaginary_wavenumber_per_cm": 955, "stiff_vibrations_per_cm": [1333, 1405, 1489], "bonded_neighbours_Å": {"Zr93": "O105 2.10, O72 2.13, O86 2.13, O96 2.19, O81 2.27, O100 2.30, H109 2.11", "O107": "H110 1.23, Zr97 2.10, Zr83 2.11", "H109": "Zr93 2.11", "H110": "O107 1.23"}, "bader_charges_e": {"Zr93": 2.63, "O107": -1.25, "H109": -0.47, "H110": 0.44, "sum over the atoms from the gas": -0.03}, "gap_eV": {"r²SCAN+rVV10": 3.72, "HSE06-D3(BJ)": 4.64}, "dipole_e_Å": -0.09}, {"state": "the path's end", "is": "a minimum", "energy_eV": 0.31, "lengths_Å": {"H110–O107": 0.98, "H109–Zr93": 1.92, "H110–H109": 2.23}, "stiff_vibrations_per_cm": [1484, 3576], "bonded_neighbours_Å": {"Zr93": "H109 1.92, O105 2.09, O86 2.16, O96 2.17, O81 2.27, O72 2.27, O100 2.36", "O107": "H110 0.98, Zr97 2.16, Zr83 2.21", "H109": "Zr93 1.92", "H110": "O107 0.98"}, "bader_charges_e": {"Zr93": 2.58, "O107": -1.35, "H109": -0.57, "H110": 0.66, "sum over the atoms from the gas": 0.09}, "gap_eV": {"r²SCAN+rVV10": 3.09, "HSE06-D3(BJ)": 3.99}, "dipole_e_Å": -0.17}]}, "structures": {"about": "Positions in Å of the reacting groups and the atoms that hold them, with the vacuum along +z. The slab is periodic in its plane, so two bonded atoms may be printed a cell apart. The minima and saddles are r²SCAN+rVV10's.", "the path's start": "O72 -1.09 6.65 11.68; O81 -3.18 7.46 12.87; Zr83 2.10 9.25 13.38; O86 0.89 7.58 13.65; Zr93 -1.14 7.00 13.67; O96 0.11 5.24 13.89; Zr97 -0.52 10.96 13.91; O100 -1.75 9.09 14.28; O105 -2.34 5.44 14.37; O107 1.00 10.06 14.81; H109 -0.76 6.83 16.18; H110 -0.54 7.54 16.07", "the saddle": "O72 -1.11 6.61 11.68; O81 -3.17 7.48 12.90; Zr83 2.14 9.21 13.27; O86 0.89 7.59 13.27; Zr93 -1.12 7.07 13.76; O96 0.15 5.30 13.97; Zr97 -0.59 10.98 13.86; O100 -1.82 9.20 14.25; O105 -2.32 5.47 14.37; O107 0.82 9.77 14.82; H109 -0.15 7.83 15.48; H110 0.29 8.73 15.23", "the path's end": "O72 -1.09 6.65 11.66; O81 -3.16 7.47 12.96; Zr83 2.17 9.18 13.25; O86 0.90 7.61 13.55; Zr93 -1.15 7.01 13.90; O96 0.10 5.24 13.86; Zr97 -0.63 11.01 13.84; O100 -1.79 9.25 14.30; O105 -2.36 5.38 14.39; O107 0.92 9.96 14.91; H109 -0.55 7.29 15.70; H110 0.57 9.19 15.41"}, "run_times": ["search for the step's paths with the learned potential PET-MAD and D3(BJ) (110 atoms): 3,258 s on 16 vCPUs (AMD EPYC).", "first guesses at the step's saddles with the learned potential PET-MAD and D3(BJ) (110 atoms): 208 s on 16 vCPUs (Intel Xeon).", "searches for saddles and their ends with a learned potential, and not DFT, 3 runs (110 atoms): 3 to 110 s each on one shared H100.", "turning groups about their bonds, with no energies: 2 s on 4 vCPUs (Intel Xeon).", "relaxations with a learned potential, and not DFT, 2 runs (110 atoms): 22 to 26 s each on one shared H100.", "checks of the proposed structures with the learned potential PET-MAD and D3(BJ), 2 runs (110 atoms): 45 to 137 s each on 8 vCPUs (AMD EPYC).", "r²SCAN+rVV10 relaxation in VASP, with the learned potential PET-MAD choosing the steps, 7 runs (108 to 110 atoms): 399 to 737 s each on 32 vCPUs (AMD EPYC, Intel Xeon).", "r²SCAN+rVV10 single point in VASP, after a rough start in RPBE, 10 runs (108 to 110 atoms): 259 to 613 s each on 32 vCPUs (AMD EPYC, Intel Xeon).", "r²SCAN+rVV10 relaxation of a molecule in VASP, with the learned potential PET-MAD choosing the steps (2 atoms): 76 s on 8 vCPUs (AMD EPYC).", "r²SCAN+rVV10 single point of a molecule in VASP, after a rough start in RPBE (2 atoms): 79 s on 8 vCPUs (AMD EPYC).", "r²SCAN+rVV10 search for saddles and their ends in VASP, with the learned potential PET-MAD choosing the steps (110 atoms): 8,870 s on 32 vCPUs (AMD EPYC).", "search for the lowest product with the learned potential PET-MAD and D3(BJ) (110 atoms): 476 s on 16 vCPUs (AMD EPYC).", "rev-vdW-DF2 single point in VASP, after a rough start in RPBE, 5 runs (108 to 110 atoms): 271 to 425 s each on 16 vCPUs (AMD EPYC, Intel Xeon).", "RPBE single point in VASP, after a rough start in RPBE, 5 runs (108 to 110 atoms): 232 to 268 s each on 16 vCPUs (AMD EPYC, Intel Xeon).", "HSE06-D3(BJ) single point in VASP, after a rough start in RPBE, 5 runs (108 to 110 atoms): 833 to 1,108 s each on 32 vCPUs (AMD EPYC).", "rev-vdW-DF2 single point of a molecule in VASP, after a rough start in RPBE (2 atoms): 25 s on 8 vCPUs (AMD EPYC).", "RPBE single point of a molecule in VASP, after a rough start in RPBE (2 atoms): 20 s on 8 vCPUs (AMD EPYC).", "HSE06-D3(BJ) single point of a molecule in VASP, after a rough start in RPBE (2 atoms): 20 s on 8 vCPUs (AMD EPYC).", "r²SCAN+rVV10 force constants by finite differences in VASP, 4 runs (108 to 110 atoms): 5,889 to 9,515 s each on 32 vCPUs (AMD EPYC, Intel Xeon).", "r²SCAN+rVV10 force constants by finite differences in VASP (2 atoms): 261 s on 8 vCPUs (AMD EPYC)."]}